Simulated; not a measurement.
{"material": "amorphous SiO₂/largely crystalline HfO₂ with an oxide layer of 75% Ba and 25% Gd", "family": "dipole layers between amorphous silica and largely crystalline hafnia", "design": {"dopant": "Gd", "codopant": "Ba", "share": 75}, "added_cations_1e14_per_cm2": {"Ba": 5.44, "Gd": 1.81}, "method": "Learned potentials made this structure. NEP89 quenched the two films, and PET-MAD relaxed them, and then, with every mass set to 25 u, melted the middle of the stack at 5000 K, held it at 3200 K for 4.5 ps, cooled it to 1400 K in 9 ps and then to 100 K, and relaxed it. r²SCAN in VASP at 420 eV (PAW, Γ point, dipole correction) then relaxed it for up to 12 steps, towards 0.12 eV/Å. Atoms tagged 0 stayed where the potentials put them, and those tagged 2 moved as one body. A threshold shift is the vacuum step of a blank, which is the same stack with a layer of HfO₂, less this stack's. The learned potential is poor for open 4f shells, so it melted Y in place of Gd, and only the DFT relaxation tells the two apart. There Gd is trivalent, with its 4f electrons held in the core, so their levels are left out of the gap. Our DFT code has no PAW file of Eu, Gd or Yb with 4f in the core, so VASP calculated these cells. The undoped ones are our DFT code's.", "check_against_measurements": "This method missed its check: for six elements, differences between mean shifts were 0.32 V off, where 0.25 was allowed and predicting no change gives 0.44. That supports a large change's direction, and not its size. The other quantities are unchecked. No measured shift was compared for Ba. Measured with Gd alone, in other stacks: about −0.35 V from a cap of unknown dose, though +0.11 V without the gate's silicon overlayer (Caraveo-Frescas et al., Applied Physics Letters, 2012).", "limits": "There is no silicon channel, gate metal or fixed charge, and the layer was put at the interface by hand. The potentials have no explicit long-range electrostatics. PET-MAD's energies favour large dipoles more than r²SCAN's do, so it probably exaggerates differences between layers. The slab's free faces can set its gap. The melt's height is fixed by an assumed volume for each oxide, which the added thickness mostly repeats.", "note": "This is one small glass. Its step scatters from glass to glass by 0.6 to 1.2 V, depending on the layer, so only the mean of many is a prediction. A state's shares are of its weight inside VASP's PAW spheres, and another division would give other shares.", "zero_of_the_shifts": "The blank only adds HfO₂ to HfO₂, which should shift nothing, yet its vacuum step lies 0.26 ± 0.05 V from that of the stack with no layer, for an unknown cause. So the zero of these shifts is unsure by about that much, and those from the blank were mostly more negative than the measured ones.", "threshold_shift_of_all_cells_V": {"mean": -1.005, "standard_error": 0.079, "cells": 126, "mean_from_the_stack_with_no_layer": -0.74}, "r2SCAN": {"vacuum_step_hafnia_less_silica_eV": 0.411, "slab_gap_eV": 3.524, "highest_filled_state_shares": {"O": 0.9, "Si": 0.0, "Hf": 0.09, "Ba": 0.0, "Gd": 0.0}, "lowest_empty_state_shares": {"O": 0.56, "Si": 0.26, "Hf": 0.01, "Ba": 0.14, "Gd": 0.03}, "threshold_shift_V": -1.701, "largest_force_left_eV_per_angstrom": 0.273, "dopants": {"Ba": {"effective_coordination_number": 5.67, "oxygen_bond_angstrom": 2.719, "share_of_its_oxygens_on_Si": 0.67, "share_of_its_oxygens_on_Hf": 0.5}, "Gd": {"effective_coordination_number": 5.48, "oxygen_bond_angstrom": 2.311, "share_of_its_oxygens_on_Si": 0.54, "share_of_its_oxygens_on_Hf": 0.62}}, "Si_O_Si_bridges": 38, "oxygens_on_one_Si": 20, "O_O_bonds": 0}, "structure_from_the_learned_potentials": {"cell_angstrom": [10.5, 10.5, 30.0], "elements": "O Si O Si O O O Si Si Si Si O O O O O O O Si O O O O O O O O Si Si O O O Si Si Si Si O O O O O Si O Si Si O O Si O O O Si Si Si O O Si O O O O O O O O O O Si Si O O Si O O O Hf Hf O O O O Hf Hf O O Hf O O O Hf Hf O Hf O O O O O O Hf Hf Hf O Hf Hf O O O O O O O O O Hf Hf Hf O O O O Hf Hf O O O Hf O O Hf O Hf Hf O Hf O O O O Hf O O O O Ba Ba O Ba O Ba O O O O Gd O Gd Ba O Ba O", "tags": "00011100100010000111001100100010110000110000111000011111110011111011111012211122112222122111112111222211121111111112222122222211112121212212222211111111111111111", "positions_angstrom": [[5.39, 8.342, 6.001], [2.246, 3.444, 6.084], [2.34, 6.485, 8.069], [3.611, 9.179, 10.918], [1.259, 4.924, 11.9], [7.858, 10.191, 18.81], [1.194, 2.421, 5.367], [0.856, 8.887, 6.583], [8.989, 4.097, 9.641], [4.861, 2.137, 6.699], [2.404, 6.354, 6.44], [0.125, 1.775, 7.692], [9.685, 9.428, 10.642], [1.341, 10.381, 6.146], [5.27, 7.155, 8.316], [6.27, 3.005, 6.711], [5.158, 4.375, 8.559], [6.137, 2.553, 10.132], [2.758, 1.601, 10.925], [4.04, 6.689, 16.354], [3.773, 2.955, 5.792], [7.704, 4.504, 8.595], [9.015, 7.962, 14.588], [7.603, 7.623, 17.828], [3.962, 6.274, 6.071], [1.108, 8.76, 8.18], [2.712, 8.116, 10.052], [6.443, 4.4, 7.564], [5.823, 9.786, 6.614], [7.312, 9.922, 6.025], [7.444, 0.277, 10.457], [1.628, 7.661, 5.844], [7.198, 6.122, 17.494], [7.396, 1.845, 10.818], [0.986, 2.712, 8.672], [5.941, 8.342, 9.172], [6.418, 5.698, 6.572], [5.719, 9.681, 8.243], [2.368, 1.435, 12.47], [10.183, 6.813, 12.671], [4.353, 1.982, 8.25], [0.433, 1.247, 6.188], [5.031, 0.62, 6.141], [8.786, 10.09, 6.578], [9.526, 6.453, 14.265], [5.119, 8.507, 10.59], [3.202, 8.944, 12.438], [1.553, 7.498, 9.082], [9.752, 8.802, 6.315], [9.444, 0.815, 5.726], [1.853, 4.984, 5.749], [6.968, 0.974, 13.564], [0.05, 5.85, 11.387], [5.265, 6.757, 15.261], [3.56, 0.234, 10.459], [5.674, 0.078, 13.197], [7.194, 0.803, 19.761], [8.671, 2.62, 10.212], [0.121, 3.906, 9.319], [8.699, 10.322, 8.194], [7.507, 8.316, 9.58], [9.126, 5.214, 10.817], [8.419, 5.058, 17.427], [0.55, 6.763, 10.088], [1.53, 1.807, 9.894], [2.088, 3.343, 7.683], [3.683, 2.994, 10.593], [8.466, 9.72, 9.699], [4.805, 2.994, 9.402], [8.346, 5.405, 13.94], [7.295, 2.097, 12.405], [5.295, 6.881, 6.714], [5.315, 8.753, 18.846], [7.758, 0.544, 24.629], [7.43, 9.294, 22.816], [7.299, 8.398, 19.672], [5.136, 2.105, 16.518], [6.025, 7.512, 20.995], [10.199, 0.549, 24.578], [4.902, 9.3, 22.619], [0.511, 6.024, 18.671], [3.662, 4.726, 17.213], [1.068, 4.044, 23.104], [2.507, 4.042, 24.631], [4.949, 7.548, 24.578], [8.904, 5.794, 24.204], [6.02, 1.857, 19.376], [7.758, 4.044, 24.633], [2.181, 2.294, 22.817], [10.283, 2.552, 20.419], [10.029, 5.884, 20.538], [4.944, 4.068, 15.901], [7.25, 3.643, 19.143], [3.678, 0.631, 20.354], [2.508, 0.543, 24.63], [0.208, 2.961, 18.464], [8.828, 4.353, 20.06], [2.821, 9.5, 15.676], [7.43, 2.295, 22.817], [3.653, 5.793, 24.206], [3.654, 9.292, 24.204], [6.318, 4.045, 23.106], [3.482, 5.93, 18.846], [4.725, 5.78, 20.505], [2.038, 7.244, 19.358], [2.18, 9.294, 22.816], [6.193, 5.491, 18.66], [8.7, 7.326, 20.389], [0.759, 4.177, 21.051], [3.507, 4.211, 20.787], [8.327, 1.896, 20.08], [6.038, 4.023, 20.828], [8.236, 10.49, 13.719], [2.668, 8.903, 18.492], [4.386, 2.523, 20.487], [1.067, 0.544, 23.105], [8.904, 2.294, 24.206], [10.199, 4.049, 24.575], [10.153, 2.301, 22.62], [0.908, 7.391, 20.956], [7.759, 7.544, 24.63], [1.068, 7.544, 23.102], [8.904, 9.294, 24.205], [2.508, 7.542, 24.629], [10.152, 9.303, 22.619], [10.152, 5.803, 22.619], [4.416, 9.278, 20.539], [4.005, 2.922, 18.234], [0.879, 0.989, 20.672], [0.002, 4.508, 17.131], [2.18, 5.792, 22.816], [4.157, 8.882, 16.941], [6.318, 7.544, 23.105], [6.675, 1.834, 14.927], [6.317, 0.543, 23.104], [5.063, 6.338, 13.733], [7.431, 5.793, 22.818], [10.199, 7.549, 24.575], [3.489, 7.5, 20.802], [3.653, 2.293, 24.206], [4.903, 2.3, 22.622], [4.948, 4.048, 24.577], [4.949, 0.545, 24.577], [4.902, 5.802, 22.621], [1.942, 0.999, 18.17], [1.373, 3.412, 14.173], [6.591, 6.039, 15.984], [0.082, 9.493, 12.904], [6.977, 2.873, 17.302], [3.582, 5.935, 11.736], [5.133, 0.125, 16.883], [6.427, 10.386, 20.876], [0.075, 5.839, 15.331], [3.515, 1.821, 15.334], [3.669, 0.116, 14.031], [9.756, 3.255, 15.743], [7.708, 3.865, 15.38], [7.794, 9.739, 16.233], [1.919, 4.272, 16.55], [6.992, 8.163, 12.812], [5.602, 8.366, 15.387]]}, "structure_after_r2SCAN": {"cell_angstrom": [10.5, 10.5, 30.0], "elements": "O Si O Si O O O Si Si Si Si O O O O O O O Si O O O O O O O O Si Si O O O Si Si Si Si O O O O O Si O Si Si O O Si O O O Si Si Si O O Si O O O O O O O O O O Si Si O O Si O O O Hf Hf O O O O Hf Hf O O Hf O O O Hf Hf O Hf O O O O O O Hf Hf Hf O Hf Hf O O O O O O O O O Hf Hf Hf O O O O Hf Hf O O O Hf O O Hf O Hf Hf O Hf O O O O Hf O O O O Ba Ba O Ba O Ba O O O O Gd O Gd Ba O Ba O", "tags": "00011100100010000111001100100010110000110000111000011111110011111011111012211122112222122111112111222211121111111112222122222211112121212212222211111111111111111", "positions_angstrom": [[5.39, 8.342, 6.001], [2.246, 3.444, 6.084], [2.34, 6.485, 8.069], [3.605, 9.161, 10.928], [1.214, 4.933, 11.831], [7.789, 10.278, 18.565], [1.194, 2.421, 5.367], [0.856, 8.887, 6.583], [8.994, 4.105, 9.625], [4.861, 2.137, 6.699], [2.404, 6.354, 6.44], [0.125, 1.775, 7.692], [9.701, 9.368, 10.638], [1.341, 10.381, 6.146], [5.27, 7.155, 8.316], [6.27, 3.005, 6.711], [5.158, 4.375, 8.559], [6.18, 2.509, 10.021], [2.776, 1.559, 10.896], [3.911, 6.762, 16.042], [3.773, 2.955, 5.792], [7.704, 4.504, 8.595], [9.038, 8.099, 14.469], [7.496, 7.725, 17.599], [3.962, 6.274, 6.071], [1.108, 8.76, 8.18], [2.708, 8.087, 10.061], [6.443, 4.4, 7.564], [5.823, 9.786, 6.614], [7.312, 9.922, 6.025], [7.495, 0.274, 10.451], [1.628, 7.661, 5.844], [7.104, 6.223, 17.253], [7.43, 1.85, 10.757], [0.986, 2.712, 8.672], [5.941, 8.342, 9.172], [6.418, 5.698, 6.572], [5.719, 9.681, 8.243], [2.374, 1.388, 12.428], [10.197, 6.902, 12.573], [4.353, 1.982, 8.25], [0.433, 1.247, 6.188], [5.031, 0.62, 6.141], [8.786, 10.09, 6.578], [9.482, 6.574, 14.127], [5.111, 8.496, 10.578], [3.166, 8.972, 12.437], [1.553, 7.498, 9.082], [9.752, 8.802, 6.315], [9.444, 0.815, 5.726], [1.853, 4.984, 5.749], [6.946, 1.029, 13.407], [0.024, 5.887, 11.335], [5.172, 6.87, 14.996], [3.547, 0.195, 10.392], [5.722, 0.102, 12.918], [7.039, 0.889, 19.458], [8.711, 2.61, 10.159], [0.121, 3.906, 9.319], [8.699, 10.322, 8.194], [7.509, 8.316, 9.562], [9.099, 5.233, 10.784], [8.32, 5.16, 17.145], [0.507, 6.75, 10.008], [1.55, 1.806, 9.872], [2.088, 3.343, 7.683], [3.714, 2.954, 10.594], [8.497, 9.702, 9.697], [4.819, 2.984, 9.394], [8.24, 5.63, 13.722], [7.304, 2.218, 12.317], [5.295, 6.881, 6.714], [5.228, 8.877, 18.534], [7.612, 0.596, 24.281], [7.284, 9.346, 22.467], [7.203, 8.495, 19.447], [5.036, 2.195, 16.387], [5.881, 7.594, 20.656], [10.053, 0.6, 24.23], [4.755, 9.352, 22.271], [0.416, 6.058, 18.372], [3.527, 4.803, 16.909], [0.921, 4.095, 22.756], [2.361, 4.094, 24.283], [4.802, 7.6, 24.229], [8.758, 5.846, 23.856], [5.857, 1.893, 18.967], [7.612, 4.095, 24.285], [2.034, 2.345, 22.468], [10.123, 2.593, 20.108], [9.916, 5.925, 20.224], [4.871, 4.122, 15.653], [7.129, 3.723, 18.863], [3.557, 0.707, 20.014], [2.362, 0.594, 24.282], [0.038, 2.973, 18.153], [8.707, 4.423, 19.736], [2.616, 9.559, 15.589], [7.284, 2.347, 22.469], [3.506, 5.845, 23.857], [3.507, 9.344, 23.856], [6.171, 4.097, 22.758], [3.385, 6.012, 18.509], [4.597, 5.84, 20.185], [1.925, 7.29, 19.072], [2.034, 9.346, 22.468], [6.088, 5.573, 18.392], [8.567, 7.349, 20.077], [0.619, 4.209, 20.709], [3.382, 4.281, 20.461], [8.135, 2.005, 19.819], [5.896, 4.052, 20.503], [8.27, 10.631, 13.606], [2.617, 8.987, 18.329], [4.254, 2.596, 20.178], [0.921, 0.596, 22.757], [8.758, 2.346, 23.858], [10.053, 4.101, 24.226], [10.007, 2.353, 22.272], [0.779, 7.433, 20.63], [7.612, 7.595, 24.282], [0.922, 7.596, 22.754], [8.757, 9.345, 23.857], [2.362, 7.594, 24.28], [10.006, 9.355, 22.271], [10.005, 5.854, 22.271], [4.245, 9.336, 20.216], [3.885, 3.056, 17.975], [0.71, 1.029, 20.328], [-0.127, 4.563, 16.885], [2.034, 5.844, 22.468], [4.036, 8.906, 16.748], [6.171, 7.596, 22.756], [6.489, 1.864, 14.732], [6.171, 0.595, 22.756], [5.074, 6.402, 13.475], [7.284, 5.845, 22.47], [10.053, 7.601, 24.227], [3.37, 7.524, 20.493], [3.507, 2.345, 23.858], [4.756, 2.351, 22.274], [4.802, 4.1, 24.229], [4.803, 0.597, 24.228], [4.755, 5.854, 22.273], [1.813, 1.041, 17.883], [1.244, 3.335, 13.99], [6.472, 6.174, 15.753], [0.191, 9.541, 12.935], [6.898, 2.973, 17.022], [3.57, 5.854, 11.634], [4.963, 0.167, 16.458], [6.26, 10.478, 20.564], [-0.009, 5.91, 15.18], [3.379, 1.947, 15.218], [3.774, 0.137, 14.059], [9.608, 3.341, 15.455], [7.541, 3.97, 15.073], [7.68, 9.827, 16.033], [1.792, 4.302, 16.287], [7.078, 8.217, 12.652], [5.445, 8.486, 15.108]]}, "run_times": ["melt and quench of 2 cells with the learned potential PET-MAD, 64 runs (161 atoms): 1,948 to 7,378 s each on 4 vCPUs (AMD EPYC, Intel Xeon).", "r²SCAN relaxation in VASP, 126 runs (161 atoms): 1,208 to 7,001 s each on 16 vCPUs (AMD EPYC, Intel Xeon).", "HSE06 single point in VASP, 4 runs (161 atoms): 1,937 to 2,268 s each on 16 vCPUs (AMD EPYC)."]}